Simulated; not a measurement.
{"what": "The passage of one Ca atom through monolayer 1H-MoSe₂ with two neighbouring empty Se columns.", "series": ["Metals through monolayer 1H-MoSe₂ with two neighbouring empty Se columns (the metal changes)", "Ca through openings in monolayer 1H-MoSe₂ (the opening changes)"], "method": "Plane-wave PAW DFT in our DFT code, with a smooth cutoff about 450 eV, Gaussian smearing of 0.01 eV, a dipole correction and a search for lower electronic states at each minimum and top. Structures, and every value that names no other method, are from r²SCAN+rVV10 on Γ alone, at its own lattice constant. The values of HSE06+rVV10, rev-vdW-DF2, RPBE are single points at those structures, and not their own minima or saddles. HSE06's rVV10 has our DFT code's own fitted damping. RPBE has no dispersion. Each value under energies includes the change that r²SCAN+rVV10 gave on a Γ-centred 3×3 k-mesh. The periodic cell is neutral, with one guest, and the sheet free-standing, with no substrate, metal film or field. Energies are static, with no zero-point or thermal terms, and with collinear spin and no spin–orbit coupling.", "search": "The learned potential PET-MAD-S 1.6 proposed the structures: it dropped the atom on up to ten spots of each face (or of one, where they're alike) and put it at 16 random places in the sheet, all within 3.1 Å of the defect's middle, and relaxed 14 ways through, of which 2 had their minima relaxed in DFT. The minima and tops given here were then relaxed in r²SCAN+rVV10, with every atom free and the cell fixed, the tops by a climbing elastic band. The atom was also dropped into the widest channel in r²SCAN+rVV10 itself. The path is the lowest over all those hops, which may be joined through copies by symmetry. Hops that looked far lower than the highest weren't climbed. No path was tried on which the atom stays behind in place of one of the sheet's, so a lower route may exist.", "lab_check": "The barriers are unchecked, as we found no measured one for a metal's passage through a known opening. Against related measurements, mostly on supported sheets or bulk crystals, r²SCAN+rVV10 missed two of our marks. Taking a top under the free atom's energy plus 0.3 eV as passable, it gave 4 of 5 reported outcomes (3 of them inferred with DFT's help), but not the only one that was blocked, Au at bilayer silica. For K on graphene it gave a binding 46% (0.46 eV) stronger, and a height just over 7% lower, than those on graphite, against marks of 25% and 7%. It met our marks on 6 bond lengths in graphene's holes (1.2% off on average; 4 are EXAFS fits of N-doped carbon powders) and on adatoms' sites and magnetism (5 of 6 right, but not Co's site).", "known_errors": "The search can miss a lower path or minimum. A second one, with other random starts and twice the effort, moved 5 of 58 random cases' barriers by over 0.1 eV: one down by 0.4 eV (53%), and four up by 8 to 14%. Another learned potential led DFT to a barrier over 0.1 eV lower in 2 of 27 (by 4 to 5%), and to such a deeper minimum in 1 of 28 (by 7% of its binding). Cells about twice as large moved 10 barriers by 0.05 eV on average (1.5% of their mean, but 45% of the smallest), and their binding energies by up to 7%, though the cases that depend most on the k-mesh weren't among them. In 4 cases VASP, on the same structures, differed by up to 0.02 eV in the barrier (at most 8%) and up to 0.13 eV in the binding energy (29% of that one).", "definitions": "A minimum counts if the guest has pulled none of the sheet's atoms from its place and lies within 3.9 Å of the defect's axis, or else only where no other was found. A landing is the lowest such one that an atom dropped from that side relaxed into, which can lie within the sheet, or at which the proposed paths stopped at over 2.2 Å from the middle on that side, if the way from there has the same top. A barrier is the path's top over that landing, so it leaves out the energy to get away again afterwards. The binding energy is the free atom's and the empty sheet's, less that of the deepest minimum that counts, which needn't lie on the path. A height is over the sheet's middle plane, as that lies about the atom. The solid metal is fcc Ca.", "empty_sheet": {"cell": "Mo27Se50", "unstrained_lattice_constant_A": 3.304, "faces_are_alike": true, "widest_straight_channel_radius_to_the_nuclei_A": 2.0, "cell_moment_muB": {"r²SCAN+rVV10": 0.0, "HSE06+rVV10": 0.0, "rev-vdW-DF2": 0.0, "RPBE": 0.0}, "highest_filled_and_lowest_empty_level_from_the_upper_vacuum_eV": {"r²SCAN+rVV10": [-5.41, -4.77], "HSE06+rVV10": [-5.7, -4.52]}, "about": "This is the lowest form that was found from starts near the plain cut. One whose atoms have hopped to other sites could be lower.", "largest_move_as_the_opening_relaxed_A": 1.86}, "free_atom_moment_muB": {"r²SCAN+rVV10": 0.0, "HSE06+rVV10": 0.0, "rev-vdW-DF2": 0.0, "RPBE": 0.0}, "outcome": "In r²SCAN+rVV10 the cell's moment is 0 μB at the upper landing and 2 at the top, so the barrier assumes that the spin changes freely on the way. In r²SCAN+rVV10 the opening holds the atom 3.3 eV more tightly than the perfect sheet does, so getting away costs more than passing.", "energies": {"barrier_from_above_eV": {"r²SCAN+rVV10": 1.24, "HSE06+rVV10": 0.98, "rev-vdW-DF2": 1.41, "RPBE": 1.36}, "binding_energy_eV": {"r²SCAN+rVV10": 4.77, "HSE06+rVV10": 4.53, "rev-vdW-DF2": 4.24, "RPBE": 3.58}, "top_over_the_free_atom_eV": {"r²SCAN+rVV10": -3.53, "HSE06+rVV10": -3.55, "rev-vdW-DF2": -2.83, "RPBE": -2.22}, "deepest_minimum_over_the_solid_metal_eV": {"r²SCAN+rVV10": -2.53}, "top_over_the_solid_metal_eV": {"r²SCAN+rVV10": -1.3}, "deepest_minimum_over_an_adatom_on_the_perfect_sheet_eV": {"r²SCAN+rVV10": -3.34, "HSE06+rVV10": -3.31, "rev-vdW-DF2": -3.22, "RPBE": -3.14}, "top_over_an_adatom_on_the_perfect_sheet_eV": {"r²SCAN+rVV10": -2.11, "HSE06+rVV10": -2.33, "rev-vdW-DF2": -1.81, "RPBE": -1.78}}, "agreement": {"barrier_from_above": "The 4 functionals span 0.43 eV (35% of r²SCAN+rVV10's value), and agree on the sign.", "binding_energy": "The 4 functionals span 1.19 eV (25% of r²SCAN+rVV10's value), and agree on the sign.", "top_over_the_free_atom": "The 4 functionals span 1.33 eV (38% of r²SCAN+rVV10's value), and agree on the sign."}, "rates": {"about": "log₁₀ of the passages a second of an atom at the upper landing, by Arrhenius's law with an assumed, and not calculated, attempt frequency of 10¹³ per second. It leaves out getting away on the far side, and the atom's leaving by easier ways.", "at_100_C": {"r²SCAN+rVV10": -3.7, "HSE06+rVV10": -0.2, "rev-vdW-DF2": -6.0, "RPBE": -5.4, "spread_in_decades": 5.8}, "at_400_C": {"r²SCAN+rVV10": 3.7, "HSE06+rVV10": 5.7, "rev-vdW-DF2": 2.4, "RPBE": 2.8, "spread_in_decades": 3.2}}, "landing_from_above": {"height_A": 2.69, "nearest_neighbours_A": {"Se": [2.75, 2.8, 2.95], "Mo": [3.12, 3.3]}, "guest_hirshfeld_moment_muB": 0.0, "guest_bader_charge_e": 1.48, "sheet_bonds_opened": ["Mo–Mo from 2.52 to 3.39 Å", "Mo–Mo from 2.70 to 4.04 Å"], "sheet_bonds_made": ["Mo–Mo from 3.89 to 2.37 Å"], "largest_move_of_a_sheet_atom_A": 1.27, "cell_moment_muB": {"r²SCAN+rVV10": 0.0, "HSE06+rVV10": 0.0, "rev-vdW-DF2": 0.0, "RPBE": 0.0}, "highest_filled_and_lowest_empty_level_from_the_upper_vacuum_eV": {"r²SCAN+rVV10": [-4.84, -4.19], "HSE06+rVV10": [-5.13, -4.14]}}, "top_of_the_path": {"height_A": 1.96, "nearest_neighbours_A": {"Se": [2.83, 2.94, 2.96, 3.14], "Mo": [3.09, 3.47]}, "guest_hirshfeld_moment_muB": 0.11, "guest_bader_charge_e": 1.47, "sheet_bonds_opened": ["Mo–Mo from 2.52 to 3.14 Å", "Mo–Mo from 2.70 to 3.73 Å", "Mo–Mo from 2.35 to 4.90 Å"], "sheet_bonds_made": ["Mo–Mo from 3.77 to 2.59 Å", "Mo–Mo from 3.89 to 2.80 Å", "Mo–Mo from 3.46 to 2.66 Å", "Mo–Mo from 4.05 to 2.53 Å"], "largest_move_of_a_sheet_atom_A": 1.43, "cell_moment_muB": {"r²SCAN+rVV10": 2.0, "HSE06+rVV10": 2.0, "rev-vdW-DF2": 2.0, "RPBE": 2.0}, "highest_filled_and_lowest_empty_level_from_the_upper_vacuum_eV": {"r²SCAN+rVV10": [-4.77, -4.61], "HSE06+rVV10": [-5.07, -4.3]}, "energy_of_bending_the_sheet_alone_eV": 1.26}, "path": {"about": "From above to below, in r²SCAN+rVV10, without the finer mesh. Energies count from the landing from above, and the images' include the smearing's entropy.", "steps": [{"minimum_eV": 0.0, "height_A": 2.69, "nearest_neighbours_A": {"Se": [2.75, 2.8, 2.95], "Mo": [3.12, 3.3]}}, {"hop": "a copy of another by symmetry", "top_eV": 0.88, "images_height_A": [2.69, 2.59, 2.52, 2.47, 2.32], "images_eV": [0.0, 0.27, 0.88, 0.64, 0.46], "images_cell_moment_muB": [0.0, 0.0, 0.0, 2.0, 2.0]}, {"minimum_eV": 0.46, "height_A": 2.32, "nearest_neighbours_A": {"Se": [2.79, 2.93, 3.0, 3.12], "Mo": [2.96]}}, {"hop": "climbed", "top_eV": 1.21, "images_height_A": [2.32, 2.08, 1.96, 1.84, 1.61], "images_eV": [0.46, 0.63, 1.21, 1.03, 0.97], "images_cell_moment_muB": [2.0, 2.0, 2.0, 0.0, 0.0]}, {"minimum_eV": 0.97, "height_A": 1.61, "nearest_neighbours_A": {"Se": [2.86, 2.93, 2.95, 3.09], "Mo": [3.14, 3.38, 3.38]}}, {"hop": "climbed", "top_eV": 1.09, "images_height_A": [1.61, 1.58, 1.0, 0.58, -0.0], "images_eV": [0.97, 0.97, 1.05, 1.09, 1.07], "images_cell_moment_muB": [0.0, 2.0, 2.0, 2.0, 2.0]}, {"minimum_eV": 1.07, "height_A": -0.0, "nearest_neighbours_A": {"Mo": [2.89, 2.9, 3.12, 3.34], "Se": [3.15, 3.15]}}, {"hop": "a copy of another by symmetry", "top_eV": 1.09, "images_height_A": [0.0, -0.58, -1.0, -1.58, -1.61], "images_eV": [1.07, 1.09, 1.05, 0.97, 0.97], "images_cell_moment_muB": [2.0, 2.0, 2.0, 2.0, 0.0]}, {"minimum_eV": 0.97, "height_A": -1.61, "nearest_neighbours_A": {"Se": [2.86, 2.93, 2.95, 3.09], "Mo": [3.14, 3.38, 3.38]}}, {"hop": "a copy of another by symmetry", "top_eV": 1.21, "images_height_A": [-1.61, -1.84, -1.96, -2.08, -2.32], "images_eV": [0.97, 1.03, 1.21, 0.63, 0.46], "images_cell_moment_muB": [0.0, 0.0, 2.0, 2.0, 2.0]}, {"minimum_eV": 0.46, "height_A": -2.32, "nearest_neighbours_A": {"Se": [2.79, 2.93, 3.0, 3.12], "Mo": [2.96]}}, {"hop": "climbed", "top_eV": 0.88, "images_height_A": [-2.32, -2.47, -2.52, -2.59, -2.69], "images_eV": [0.46, 0.64, 0.88, 0.27, 0.0], "images_cell_moment_muB": [2.0, 2.0, 0.0, 0.0, 0.0]}, {"minimum_eV": 0.0, "height_A": -2.69, "nearest_neighbours_A": {"Se": [2.75, 2.8, 2.95], "Mo": [3.12, 3.3]}}], "crosses_this_far_from_the_axis_A": 2.0, "higher_paths_tops_eV": [2.11]}, "structures": {"about": "Cartesian positions in Å, from r²SCAN+rVV10, of the guest and of 24 of the sheet's atoms about its way.", "cell": [[14.866, 8.583, 0.0], [-14.866, 8.583, 0.0], [0.0, 0.0, 17.0]], "empty": ["Mo 2.14 -0.85 0.00", "Se 3.93 -1.35 1.68", "Se 3.93 -1.35 -1.68", "Mo -5.68 2.42 0.00", "Se -3.90 1.49 1.64", "Se -3.90 1.49 -1.64", "Mo -0.38 -0.86 0.00", "Mo -2.23 2.57 0.00", "Se -2.41 4.35 1.70", "Se -2.41 4.35 -1.70", "Mo 0.11 2.32 0.00", "Se 0.83 0.56 1.72", "Se 0.83 0.56 -1.72", "Mo -0.78 5.26 0.00", "Se 0.81 4.11 1.64", "Se 0.81 4.11 -1.64", "Mo 4.16 2.47 0.00", "Mo -2.32 -3.28 0.00", "Se -0.70 -4.23 1.68", "Se -0.70 -4.23 -1.68", "Mo 0.88 -3.24 0.00", "Mo -3.90 -0.42 0.00", "Se -2.21 -1.35 1.67", "Se -2.21 -1.35 -1.67"], "landing_from_above": ["Ca -1.43 1.29 2.70", "Mo 2.84 0.20 -0.04", "Se 4.07 -1.23 1.63", "Se 4.07 -1.23 -1.70", "Mo -5.72 2.43 -0.02", "Se -4.00 1.50 1.63", "Se -3.93 1.47 -1.64", "Mo -0.31 -1.03 0.05", "Mo -2.26 2.56 -0.02", "Se -2.43 4.33 1.71", "Se -2.42 4.35 -1.71", "Mo 0.15 2.29 -0.02", "Se 1.02 0.51 1.72", "Se 0.87 0.47 -1.69", "Mo -0.81 5.23 0.01", "Se 0.77 4.09 1.66", "Se 0.77 4.10 -1.66", "Mo 4.21 2.14 -0.02", "Mo -2.41 -3.31 0.05", "Se -0.79 -4.28 1.72", "Se -0.81 -4.26 -1.66", "Mo 0.63 -3.18 0.02", "Mo -3.94 -0.43 0.02", "Se -2.22 -1.38 1.73", "Se -2.19 -1.38 -1.61"], "top_of_the_path": ["Ca -1.32 1.72 1.97", "Mo 2.78 -0.10 -0.01", "Se 4.17 -1.35 1.67", "Se 4.14 -1.33 -1.72", "Mo -5.89 2.22 -0.02", "Se -4.23 1.35 1.75", "Se -4.16 1.33 -1.77", "Mo -0.22 -1.02 0.03", "Mo -3.32 2.91 -0.06", "Se -2.40 4.46 1.75", "Se -2.36 4.42 -1.77", "Mo 1.53 2.17 0.03", "Se 1.11 0.28 1.82", "Se 0.98 0.37 -1.72", "Mo -0.74 5.18 0.01", "Se 0.88 4.01 1.69", "Se 0.90 4.01 -1.61", "Mo 4.05 2.39 0.00", "Mo -2.39 -3.26 0.03", "Se -0.78 -4.22 1.71", "Se -0.80 -4.21 -1.68", "Mo 0.69 -3.19 0.01", "Mo -4.03 -0.45 0.01", "Se -2.20 -1.28 1.67", "Se -2.19 -1.30 -1.59"]}, "run_times": ["relaxation with r²SCAN+rVV10 in our DFT code (3 atoms): 7 s on 8 vCPUs (AMD EPYC).", "starting structures, relaxed by the learned potential PET-MAD-S 1.6 (77 atoms): 75 s on 4 vCPUs (AMD EPYC).", "r²SCAN+rVV10 relaxations in our DFT code, with searches for lower electronic states, 30 runs (77 to 78 atoms): 185 to 1,791 s each on 16 vCPUs (AMD EPYC, AMD EPYC 9755, Intel Xeon).", "a search for resting places and paths, by the learned potential PET-MAD-S 1.6 (78 atoms): 1,355 s on 8 vCPUs (Intel Xeon).", "r²SCAN+rVV10 climbing elastic band in our DFT code, with a search for lower electronic states at its top, 7 runs (78 atoms): 502 to 5,806 s each on 16 vCPUs (AMD EPYC, AMD EPYC 9755, Intel Xeon).", "single points in our DFT code, with searches for lower electronic states, by r²SCAN+rVV10, rev-vdW-DF2, RPBE, 4 runs (1 to 78 atoms): 50 to 1,552 s each on 16 vCPUs (AMD EPYC, Intel Xeon).", "HSE06+rVV10 single point in our DFT code, started from r²SCAN+rVV10's, with searches for lower electronic states, 3 runs (1 to 78 atoms): 21 to 170 s each on one H100.", "single points in our DFT code, with searches for lower electronic states, by r²SCAN+rVV10 (77 atoms): 685 s on 16 vCPUs (Intel Xeon).", "HSE06+rVV10 single point in our DFT code, started from r²SCAN+rVV10's, with searches for lower electronic states (77 atoms): 102 s on one H200.", "r²SCAN+rVV10 relaxation of the solid metal in our DFT code (1 atoms): 23 s on 8 vCPUs (AMD EPYC)."]}